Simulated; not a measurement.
{"formula": "Ni3V2O8", "space_group": "Cmce", "property": "the elastic constants, and the bulk, shear and Young's moduli, in a hybrid", "method": {"name": "small strains in a hybrid, starting from the crystal as relaxed in PBE0", "program": "dft", "run_in": "PBE0", "as_run": ["The DFT code strained the relaxed crystal in PBE0. Its stresses aren't corrected for its coarse k-mesh, since we make no such correction for a magnetic insulator."], "in_general": "The crystal is strained slightly along each independent direction, in the hybrid that relaxed it and its own magnetic order. Each cell's atoms are relaxed on a coarse k-mesh, and r²SCAN's change of stress on a fine one corrects for that, except in a magnetic or correlated insulator, or where a strain nearly closes r²SCAN's gap. The moduli are Hill's means at 0 K. The DFT code relaxes the crystal and each strained cell's atoms, and gives the stresses. Our own scripts combine them and fit the constants."}, "notes": ["The DFT code strained the relaxed crystal in PBE0. Its stresses aren't corrected for its coarse k-mesh, since we make no such correction for a magnetic insulator."], "structure": {"cell": {"a": 5.926, "b": 11.38, "c": 8.229}, "sites": [["Ni", "4a", 0, 0, 0], ["Ni", "8e", 0.25, 0.1304, 0.25], ["V", "8f", 0, 0.1236, 0.6188], ["O", "8f", 0, -0.0007, 0.2457], ["O", "8f", 0, 0.2494, 0.2273], ["O", "16g", 0.2309, 0.1182, 0.5001]], "relaxed_in": "PBE0", "starting_structure": "a measured one from the Crystallography Open Database"}, "values": {"bulk_modulus_in_GPa": 142, "shear_modulus_in_GPa": 71, "Young's_modulus_in_GPa": 183}, "notes_on_the_results": {"notes": ["Elastic constants in GPa (atoms relaxed under strains of about 1%, x along a and y in the plane of a and b, averaged over magnetic domains): C₁₁ = 224, C₁₂ = 91.5, C₁₃ = 91.5, C₂₂ = 256, C₂₃ = 95.7, C₃₃ = 240, C₄₄ = 66.3, C₅₅ = 76.0, C₆₆ = 68.1.", "A polycrystal, by Hill's mean: bulk modulus 142 GPa, shear modulus 71.3 GPa, Young's modulus 183 GPa, Poisson's ratio 0.28."]}, "run_times": {"this_calculation": ["PBE0 relaxation in a fixed cell for the elastic constants, 9 runs (26 atoms, 24 k-points, spin-polarised): from 58 s (2 steps) to 2.7 min (5 steps) on 16 vCPUs, summing to 19 min."]}}